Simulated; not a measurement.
{"formula": "Eu3(SeO3)2Cl2", "space_group": "C2", "property": "band gap", "method": {"name": "HSE06, without phonons or spin–orbit coupling", "program": "our DFT code", "known_error": "In our tests on three rock-salt chalcogenides of divalent europium, HSE06's gap was 1 to 1.5 eV narrower than the measured one, and we have no test on its other compounds."}, "notes": ["The least direct gap is taken within one spin.", "With divalent europium this gap depends on the code: VASP's is usually about 0.3 eV narrower than our DFT code's.", "HSE06's band edges were sought on its k-mesh, at points where the ground state's bands lie at or near their edges, and where its own levels pointed to a narrower gap. So a place that symmetry doesn't fix is usually taken from those bands, and is only rough.", "HSE06 with spin–orbit coupling isn't set up here for magnets.", "Coordinates of k are in the reciprocal axes of the conventional cell.", "The remaining notes are on the crystal's structure and ground state.", "r²SCAN can make the volume of a compound of divalent Eu 5% too small.", "r²SCAN puts europium's filled 4f states too high, so the real gap may be much wider than r²SCAN's.", "r²SCAN can choose the wrong magnetic order, or give one to a crystal that really has none."], "caution": "The crystal's structure or ground state is in some doubt; see the notes after the results.", "structure": {"cell": {"a": 13.138, "b": 5.539, "c": 6.598, "beta": 96.22}, "sites": [["Eu", "2a", 0, 0, 0], ["Eu", "4c", 0.213, 0.5462, 0.2158], ["Se", "4c", 0.0953, 0.545, 0.7314], ["Cl", "4c", 0.1597, 0.0578, 0.3751], ["O", "4c", 0.0268, 0.5983, 0.227], ["O", "4c", 0.1312, 0.3008, 0.8838], ["O", "4c", 0.1533, 0.7692, 0.8871]], "relaxed_in": "r²SCAN", "starting_structure": "a guess, made by putting other elements into another crystal's structure, and relaxing or resizing it with learned potentials"}, "values": {"band_gap_eV": 2.48, "gap_type": "indirect, but nearly direct", "valence_top_at": "Γ", "conduction_bottom_at": "near k = (1, 0.3, −0.5)", "least_direct_gap_eV": 2.51, "least_direct_gap_at": "near k = (1, 0.3, −0.5)", "band_gap_with_spin_orbit_eV": null}, "ground_state": {"method": "r²SCAN", "program": "our DFT code", "energy_above_hull_meV_per_atom": 54, "band_gap_eV": 0.52, "magnetic_order": "ferromagnetic", "kind_of_order_is_decided_in_this_method": false}, "notes_on_the_results": {"notes": ["Both edges belong to the majority spin.", "The remaining notes are on the crystal's structure and ground state.", "Going by its formulas, the lowest mixture of competing phases holds more trivalent Eu than the crystal does. r²SCAN binds that ion too weakly, and so puts the crystal too low against that mixture.", "The magnetic order is undecided, since the lowest states are too close to rank with confidence.", "The gap depends on the order: in r²SCAN and on the same k-points, another state, with opposed spins and no net moment, has a gap that is 0.07 eV wider."]}, "run_times": {"this_property": ["Our DFT code, HSE06 single point with band energies (13 atoms, 36 k-points, bands at 4 k-points, spin-polarised): 83 s on 16 vCPUs (Intel Xeon)."]}}